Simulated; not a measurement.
{"formula": "PaAsS4", "space_group": "C2", "property": "spin–orbit splittings at the band edges", "method": {"name": "r²SCAN with spin–orbit coupling", "program": "dft", "known_error": "In our tests on 11 semiconductors with no atom heavier than tellurium, r²SCAN's split-off energies were typically 5% under the measured ones (in Carrier and Wei, arXiv:cond-mat/0403409), while its gaps are usually too narrow, and its spin splittings have had only one test against measurement (Sakano et al., arXiv:1205.3005)."}, "notes": ["The bands, and so the gap, were made self-consistent with spin–orbit coupling, with no atom moved.", "Coordinates of k are in the reciprocal axes of the conventional cell.", "The remaining notes are on the crystal's structure and ground state.", "Few compounds of Pa have been made, so a missing competing phase is likelier than usual.", "The gap in r²SCAN+rVV10 is typically 20 to 30% too narrow, by our tests.", "With spin–orbit coupling a gap in r²SCAN+rVV10 is usually too narrow, so it needn't be nearer the real one than the gap without."], "values": {"r²SCAN_gap_without_the_coupling_eV": 1.41, "r²SCAN_gap_with_the_coupling_eV": 1.27, "valence_top_at": "near k = (0.04, 0.37, 0)", "conduction_bottom_at": "near k = (0.11, 0.49, −0.5)", "valence_spin_splitting_meV": 1, "conduction_spin_splitting_meV": 11}, "structure": {"cell": {"a": 13.15, "b": 4.02, "c": 6.603, "beta": 119.61}, "sites": [["Pa", "2a", 0, 0, 0], ["As", "2b", 0, 0.6072, 0.5], ["S", "4c", 0.1193, 0.5132, 0.9502], ["S", "4c", 0.1223, 0.9706, 0.4562]], "relaxed_in": "r²SCAN+rVV10", "starting_structure": "a calculated one from the Alexandria database"}, "ground_state": {"method": "r²SCAN+rVV10", "program": "dft", "energy_above_hull_meV_per_atom": 81, "magnetic_order": "none"}, "notes_on_the_results": {"notes": ["Without the coupling, neither edge is a threefold level that lies clear of the other bands, so no split-off energy is given.", "Spins at the valence edge: the band's two branches lie within 1 meV of each other. The edge is a valley away from the k-points at which time reversal makes them meet, so it has no linear coefficient. Of such points the band comes nearest to the edge at the zone-boundary point k = (0.5, 0.5, 0), 43 meV lower, near which its branches part by 2αk, with α of 0.11 eV Å roughly along [0 1 3] and next to nothing across it.", "Spins at the conduction edge: the band's two branches lie 11 meV apart. The edge is a valley away from the k-points at which time reversal makes them meet, so it has no linear coefficient. Of such points the band comes nearest to the edge at the zone-boundary point k = (0.5, 0.5, −0.5), 3.8 meV higher, near which its branches part by 2αk, with α of 0.06 eV Å roughly along [0 0 1], under 0.05 roughly along [1 3 1], and next to nothing at right angles to both."]}, "run_times": {"this_property": ["r²SCAN single point, 2 runs (6 atoms): 4 s (60 k-points) and 16 s (240 k-points) on 4 vCPUs.", "r²SCAN single point with band energies, 2 runs (6 atoms, 60 k-points): 7 s (bands at 38 k-points) and 9 s (bands at 110 k-points) on 4 vCPUs (AMD EPYC).", "r²SCAN+SOC single point with band energies (6 atoms, 60 k-points, with a search for the band edges over many further k-points): 23 s on 16 vCPUs (Intel Xeon).", "Together these used 8.5 vCPU-minutes."]}}